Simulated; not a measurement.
{"formula": "HoCuSb2", "space_group": "P4/nmm", "property": "optical response and colour of a metal", "method": {"name": "r²SCAN", "program": "our DFT code", "known_error": "In our tests on 21 metals, its reflectance near 633 nm missed the measured one by 4 percentage points in the median, but by 19 to 28 in copper, TiN and AuAl₂, and in an earlier test by 38 in VN."}, "notes": ["The spectrum is that of independent particles, without local fields or spin–orbit coupling. The free electrons' damping isn't calculated, but taken as 0.1 eV. The transitions between bands are smeared by 0.1 eV, and their lifetimes, which would smooth peaks and dips, are left out.", "A reflectance is a flat surface's at normal incidence, and the colour is that of its mirror reflection in daylight. They and ε are means over polarisations. The film is free-standing and has that mean ε, and the sunlight is AM1.5G. The sphere is far smaller than the wavelength, and a value for a range is a mean over photon energy. The dip is the lowest clear local minimum from 390 to 750 nm, and its place is only rough.", "r²SCAN puts the filled d bands of Cu too high, so any transitions from them begin too low, in a true metal by some tenths of an eV. The 4f electrons of Ho are held in the core, so every transition from or to them is missing.", "The lowest plasmon is taken as the first energy at which ε₁ rises through zero with an ε₂ under 2, or under 5 if that zero is sharp. The strongest peak of energy loss can lie far higher. Over 8 eV ε₁ often grazes zero, so the plasmon can be many eV wide, and another zero could have counted. Its energy hasn't been tested against measurement.", "The remaining notes are on the crystal's structure and ground state.", "Ho is calculated as trivalent, with its 4f electrons held in the core, so their moment and levels are left out. Its PAW file is pslibrary's, regenerated with an added f projector that was set by agreement with VASP.", "The ground state's values with spin–orbit coupling are our DFT code's without it, plus the changes that VASP finds in r²SCAN, since our DFT code can't add it with our PAW files that hold 4f electrons in the core."], "values": {"unscreened_plasma_energy_of_free_electrons_eV": 5.07, "least_unscreened_plasma_energy_over_polarisations_eV": 2.33, "polarisation_of_plasmon_and_onset": "across c", "lowest_plasmon_eV": 15.43, "interband_onset_eV": null, "reflectance_percent": {"450 nm": 47, "550 nm": 48, "633 nm": 49, "650 nm": 49}, "permittivity_at_633_nm": {"ε1": 5.2, "ε2": 17}, "dip_in_reflectance": {"wavelength_nm": 470, "reflectance_percent": 47}, "interband_ε2": {"0.5 eV": 21, "0.75 eV": 19, "1 eV": 17, "1.25 eV": 15, "1.5 eV": 16, "2 eV": 16, "3 eV": 20, "5 eV": 8.7}, "colour_CIELAB": {"L*": 75, "a*": 1, "b*": 0, "C*": 1}, "sunlight_absorbed_by_an_opaque_piece_percent": 45, "daylight_through_a_10_nm_film_percent": 26, "width_of_hyperbolic_range_eV": 0.0, "absorption_of_a_small_sphere_in_water_um2_per_um3": {"400 to 700 nm": 13, "700 to 1350 nm": 6.0}, "mean_interband_ε2_from_800_to_2500_nm": 17}, "structure": {"origin_choice": 2, "cell": {"a": 4.243, "c": 9.991}, "sites": [["Ho", "2c", 0.25, 0.25, 0.2518], ["Cu", "2a", 0.75, 0.25, 0], ["Sb", "2b", 0.75, 0.25, 0.5], ["Sb", "2c", 0.25, 0.25, 0.8404]], "relaxed_in": "r²SCAN", "starting_structure": "a calculated one from the Materials Project"}, "ground_state": {"method": "r²SCAN", "program": "our DFT code", "energy_above_hull_meV_per_atom": 3, "magnetic_order_without_4f_moments": "none"}, "notes_on_the_results": {"notes": ["The free electrons' plasma energy is 5.07 eV (6.0 across c and 2.3 along c). The plasmon is given for light polarised across c, where the crystal conducts best. That polarisation's ε₁ first rises through zero at 1.94 eV, but with an ε₂ of 16 that is too damped to count as a plasmon. The lowest zero that is sharp, or has little loss, is the plasmon at 15.43 eV.", "Up to 8 eV, the mean ε₂ of the transitions between bands has a local peak of 20 at 3.0 eV. For light polarised across c, the ε₂ of the transitions between bands is already over 1 at 0.3 eV, the lowest energy that is looked at, so no onset is given. A clear window, in which it stays under 1 just above the plasmon, is looked for only where the plasmon lies under 5 eV.", "At 633 nm, depending on the polarisation, it reflects 50% across c and 47% along c, a contrast of 4 points by the unrounded values.", "The absorption of a small sphere of it in water has no strong, clear peak between 0.5 and 5 eV, but rises to 61 μm² per μm³ by 5 eV. The sphere's plasmon needs ε₁ near −3.5 and a small ε₂.", "From 0.46 eV to 1.93 eV, ε₁ is negative for one polarisation and positive for another, and that is the widest of several such stretches. But to count as hyperbolic it has to be larger in size than ε₂ in both, and no such range is 0.05 eV wide. Within that stretch it comes nearest at 0.92 eV, where ε is −30 + 25i across c and 14 + 14i along c."]}, "run_times": {"this_property": ["Our DFT code, r²SCAN single point with independent-particle optics (8 atoms, 294 k-points, 61 empty bands): 19 min on 4 vCPUs (AMD EPYC)."]}}